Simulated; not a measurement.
{"formula": "TlNp2Br6", "space_group": "C2/m", "property": "band gap", "method": {"name": "HSE06, without phonons or spin–orbit coupling", "program": "dft", "known_error": "We have no test on such magnets, and in our tests on four magnetic dioxides of actinides HSE06 missed the measured gap by 0.3 eV on average."}, "notes": ["The least direct gap is taken within one spin.", "Spin–orbit coupling, which is left out, may narrow this gap.", "In our tests on 202 insulators with thallium, it took 0.15 eV off the gap in the median, and up to 1.0.", "HSE06 with spin–orbit coupling isn't set up here for magnets.", "Coordinates of k are in the reciprocal axes of the conventional cell.", "The remaining notes are on the crystal's structure and ground state.", "A partly filled 5f shell has several states in r²SCAN, and a calculation can end in one that is up to 0.1 eV per atom above the lowest, with another gap and another ranking of the magnetic orders. An order of the 5f electrons can distort a crystal far more here than it really does: in our tests it strained a cubic one by 3.5%.", "The ground state's moments on neptunium are the spins alone, without the orbital moments that spin–orbit coupling brings. The real moments on neptunium, and their order, may be quite different, or they may vanish.", "r²SCAN puts the filled 5f levels of neptunium too high and the empty ones too low, so the real gap may be much wider than r²SCAN's, as it was by 1.5 to 2 eV in our tests of three dioxides.", "r²SCAN+rVV10 can choose the wrong magnetic order, or give one to a crystal that really has none."], "structure": {"cell": {"a": 7.706, "b": 12.414, "c": 7.047, "beta": 92}, "sites": [["Tl", "2a", 0, 0, 0], ["Np", "4h", 0, 0.3452, 0.5], ["Br", "4i", 0.3492, 0, 0.756], ["Br", "8j", 0.1863, 0.1871, 0.2596]], "relaxed_in": "r²SCAN+rVV10", "starting_structure": "a calculated one from the Alexandria database"}, "values": {"band_gap_eV": 1.05, "gap_type": "indirect", "valence_top_at": "Γ", "conduction_bottom_at": "zone-boundary point k = (0.5, 0.5, −0.5)", "least_direct_gap_eV": 1.12, "least_direct_gap_at": "zone-boundary point k = (0.5, 0.5, −0.5)", "band_gap_with_spin_orbit_eV": null}, "ground_state": {"method": "r²SCAN+rVV10", "program": "dft", "energy_above_hull_meV_per_atom": 175, "band_gap_eV": 0.39, "magnetic_order": "ferromagnetic", "kind_of_order_is_decided_in_this_method": false}, "notes_on_the_results": {"notes": ["Both edges belong to the majority spin.", "The remaining notes are on the crystal's structure and ground state.", "The crystal's relaxation began in space group P-31m with 9 atoms in the primitive cell, and didn't keep that symmetry."]}, "run_times": {"this_property": ["HSE06 single point with band energies, 2 runs (9 atoms, 3×3×3 k-mesh, bands at 8 k-points, spin-polarised): 4.0 to 6.7 min each on 16 vCPUs (AMD EPYC).", "PBEsol+U single point, 2 runs (9 atoms, 8 k-points, spin-polarised): 6 to 41 s each on 4 vCPUs (AMD EPYC).", "PBEsol+U search for the lowest filling of the orbitals (9 atoms, 8 k-points, spin-polarised, light settings): 15 s on 4 vCPUs (AMD EPYC).", "Together these used 2.9 vCPU-hours."]}}